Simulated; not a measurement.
{"film": "amorphous In–Ga oxide (In:Ga = 1:5)", "defect": "one added H", "method": "Plane-wave PAW DFT in VASP 6.6.1, with the potentials In_d, Ga_d_GW, Zn, O and H, at 450 eV, in a periodic amorphous cell of about 72 metal atoms, made self-consistent at the one k-point (¼, ¼, ¼). Each run begins with a rough one in PBEsol, which in a charged cell gives a BRMIX warning, as it starts from neutral atoms. Every run is a single point at a structure that r²SCAN relaxed in our DFT code, in a cell that a learned potential had quenched. A defect's structure is a minimum from a search about one site. It needn't be the lowest there, nor its charge the stable one. The cell has one defect for about 100 O, and a uniform background cancels any charge. Its O are matched to the perfect film's by the least movement, which also names any vacant site, and a distance from the defect is from the nearest of that site and its H. r²SCAN and LAK are meta-GGAs, and HSE06 is a screened hybrid. A quadrupole coupling, as NMR sees it, is C_Q = eQV_zz/h, where V_zz is the largest principal value in size of the electric field gradient at the nucleus, with the atoms at rest and no spin. η is that tensor's asymmetry, from 0 to 1, and near 1 the sign of C_Q means little. Q is 2.85783 for ²H, −25.58 for ¹⁷O, 772 for ¹¹⁵In, 107 for ⁷¹Ga and 122 for ⁶⁷Zn, in mb (Pyykkö, Mol. Phys. 116, 1328, 2018), the last good to 8%. The cores are frozen, so their polarisation is left out. The atoms described are any H, any hydroxyl's O, the nearest metal to any H on metal and, where electrons are trapped, the nearby metal or pair of metals whose spheres gain most s electrons in r²SCAN. Beside an H, those must also match the metals that hold the electrons in our DFT code. If that leaves no O or no metal, the most changed one is added, which is that within 4 Å whose 1s level the defect moves most, up or down. In, Ga and Zn count as bonded to O within 2.65, 2.35 and 2.5 Å, and to H within 2.45, 2.2 and 2.25, and H to O within 1.3.", "film's_making": "The film is modelled by 8 cubic, periodic and stoichiometric cells of 180 atoms, with no surface and no hydrogen of their own. A learned potential cooled each from a melt, at 10 K/ps from 1,900 to 700 K, at no pressure. r²SCAN relaxed the cells to zero pressure, though a cube keeps a shear stress of about 1 GPa, and aged them: it put a vacancy (neutral, and +2) or a proton at each O, or a hydride beside each metal atom, relaxed, undid that and relaxed again, and kept any form that was over 0.04 eV lower with no O–O or metal–metal bond. A wider search can still find lower ones. A sputtered or ALD film isn't made so, and its structure may differ.", "known_errors": "Against PySCF's r²SCAN with all electrons in 11 small molecules, the gradients at In, Ga and Zn were on average 10 to 12% too small with the usual potentials, and 2 to 4% with semicore ones, which free the next s and p shells. With either they were about 4% too small at O, and 3% too large at H. In four cells of amorphous InGaZnO₄, semicore potentials raised In's by 10%, Ga's by 9% and Zn's by 4%. No value here is corrected for that. In five defects' cells with the usual potentials, a cutoff of 600 eV or four k-points moved an element's in r²SCAN by under 1% on average. No larger cell was tried, and no second code has repeated a film.", "lab_check": "Against seven measured couplings of Zn, Ga and O in crystalline oxides and hydroxides, r²SCAN's median miss was 20%, which misses our bar of 15%, LAK's 20% and HSE06's 18%. r²SCAN's were 20 to 26% too small at three Ga, 43% at the one Zn, and up to 17% too large at three O. With semicore potentials, which we tried afterwards, its median miss was 18%. We found none at In or H, or in a film.", "series": "Quadrupole couplings: added H atoms in amorphous In–Ga oxide (In:Ga = 1:5)", "cell": {"name": "cell 1, site 151", "atoms_with_no_defect": "In12 Ga60 O108", "side_Å": 12.97, "film's_density_g/cm³": 5.5}, "charge": "−1", "hydrogen_is": "a hydroxyl", "atoms_within_4_Å_of_the_defect_or_described_below,_by_their_numbers_in_this_cell,_xyz_in_Å": "H 180: 0.00 0.00 0.00; O 169: -0.96 0.15 0.06; O 157: 1.59 -0.66 -0.15; Ga 71: -2.04 -0.20 -1.52; Ga 53: -1.75 -1.51 1.19; O 126: -0.12 -1.78 2.03; Ga 57: 1.29 -1.76 -1.66; Ga 64: 2.66 0.80 0.16; Ga 59: 1.55 -2.01 1.25; O 85: -2.27 -1.87 -0.58; O 163: 0.00 0.91 2.89; O 125: 1.91 2.10 1.21; O 151: -1.12 0.86 -2.89; O 122: 2.25 2.03 -1.26; Ga 50: 0.28 2.61 2.02; Ga 46: -2.36 2.41 0.07; O 95: 1.31 -3.11 -0.36; O 127: -1.61 2.43 1.78; O 98: -3.28 0.89 -0.55; O 179: 2.50 -0.73 2.39; O 177: -1.25 3.09 -1.28; O 175: -2.74 -0.37 2.35; Ga 55: -0.14 2.54 -2.75; Ga 27: -1.82 1.06 3.17; Ga 68: 1.61 0.41 3.56; Ga 29: 1.73 3.54 -0.26; In 3: -0.04 -1.47 -3.86", "about_this_form": ["Its H is bonded as at charge +1, and metals nearby trap the two further electrons. Except in Ga-rich films with no In, such forms nearly always lie over their site's form at +1 in HSE06, even with the Fermi level at the conduction edge.", "The film doesn't go back once this defect is undone, so its changes include a lasting rearrangement."], "nuclei": [{"nucleus": "²H of atom 180", "is": "a hydroxyl's H", "neighbours_(and_how_many_O_each_metal_has)": "nearest O at 0.978 and 1.73 Å; its O has Ga at 1.94 Å (5 O), Ga at 2.16 Å (5 O)", "C_Q_MHz": {"r²SCAN": 0.245, "LAK": 0.244, "HSE06": 0.246}, "η": {"r²SCAN": 0.02, "LAK": 0.02, "HSE06": 0.02}}, {"nucleus": "¹⁷O of atom 169", "is": "a hydroxyl's O", "neighbours_(and_how_many_O_each_metal_has)": "Ga at 1.94 Å (5 O), Ga at 2.16 Å (5 O); H at 0.978 Å", "from_the_defect_Å": 0.98, "in_the_perfect_film": "Ga at 1.86 Å (4 O), Ga at 1.92 Å (5 O), In at 2.05 Å (5 O)", "moved_from_there_Å": 2.79, "in_the_perfect_film_in_r²SCAN": {"C_Q_MHz": 5.57, "η": 0.28}, "C_Q_MHz": {"r²SCAN": -4.86, "LAK": -5.05, "HSE06": -4.95}, "η": {"r²SCAN": 0.74, "LAK": 0.68, "HSE06": 0.73}}, {"nucleus": "¹¹⁵In of atom 3", "is": "a metal with a share of the trapped electrons", "neighbours": "O at 2.14, 2.26, 2.36 and 2.56 Å; nearest metal Ga at 2.58 Å", "from_the_defect_Å": 4.13, "in_the_perfect_film": "O at 2.05, 2.05, 2.12, 2.29 and 2.32 Å; nearest metal Ga at 2.93 Å", "moved_from_there_Å": 0.34, "s_electrons_gained_in_r²SCAN": 0.17, "in_the_perfect_film_in_r²SCAN": {"C_Q_MHz": -292, "η": 0.58}, "C_Q_MHz": {"r²SCAN": -372, "LAK": -381, "HSE06": -395}, "η": {"r²SCAN": 0.34, "LAK": 0.33, "HSE06": 0.34}}, {"nucleus": "⁷¹Ga of atom 57", "is": "a metal with a share of the trapped electrons", "neighbours": "O at 1.81, 1.88 and 1.89 Å; nearest metal In at 2.58 Å", "from_the_defect_Å": 2.74, "in_the_perfect_film": "O at 1.81, 1.83, 1.85 and 1.86 Å; nearest metal Ga at 2.84 Å", "moved_from_there_Å": 0.16, "s_electrons_gained_in_r²SCAN": 0.07, "in_the_perfect_film_in_r²SCAN": {"C_Q_MHz": -19.3, "η": 0.17}, "C_Q_MHz": {"r²SCAN": -22.3, "LAK": -21.6, "HSE06": -23.4}, "η": {"r²SCAN": 0.61, "LAK": 0.72, "HSE06": 0.59}}], "other_atoms_within_4_Å": {"columns": "the atom (and its neighbours), its distance from the defect in Å, C_Q in MHz in the perfect film in r²SCAN, the same here in r²SCAN, LAK and HSE06, and η here in r²SCAN", "rows": ["O 157 (Ga3) 1.73 4.41 3.89 3.61 4.09 0.41", "Ga 71 (5 O) 2.55 14.9 11.3 11.4 11.7 0.81", "Ga 53 (5 O, was 4 O) 2.60 -9.1 -12.3 -12.4 -12.8 0.23", "O 126 (InGa2) 2.70 6.85 7.01 6.67 7.18 0.19", "Ga 64 (4 O) 2.78 24.2 24.0 24.2 24.9 0.78", "Ga 59 (5 O) 2.83 10.6 9.9 9.8 10.1 0.57", "O 85 (Ga3) 3.00 6.42 5.58 5.22 5.80 0.13", "O 163 (Ga3) 3.03 -5.23 -5.10 -4.85 -5.24 0.98", "O 125 (Ga3) 3.09 -3.85 -3.91 -3.68 -4.08 0.70", "O 151 (Ga3) 3.21 5.99 4.67 4.54 4.83 0.47", "O 122 (Ga3) 3.28 4.64 4.33 4.08 4.48 0.23", "Ga 50 (5 O) 3.31 -12.3 12.9 13.0 13.4 0.92", "Ga 46 (4 O) 3.37 10.0 -8.8 -8.8 -9.0 0.33", "O 95 (Ga3) 3.40 4.73 4.55 4.19 4.78 0.30", "O 127 (Ga3) 3.42 4.80 4.56 4.31 4.70 0.34", "O 98 (Ga3) 3.44 7.23 6.79 6.44 6.95 0.37", "O 179 (Ga3) 3.54 4.68 4.70 4.42 4.87 0.10", "O 177 (Ga3) 3.57 5.86 5.99 5.70 6.17 0.56", "O 175 (Ga3) 3.63 5.57 5.46 5.13 5.65 0.11", "Ga 55 (5 O) 3.74 -24.7 -25.3 -25.7 -26.3 0.82", "Ga 27 (5 O) 3.81 12.4 12.3 12.5 12.7 0.84", "Ga 68 (4 O) 3.93 -16.5 -15.3 -15.4 -16.0 0.69", "Ga 29 (5 O) 3.95 -21.6 -22.9 -23.0 -23.6 0.22"]}, "run_times": ["r²SCAN ground state, with core levels and field gradients, in VASP, 2 runs (180 to 181 atoms): 541 to 590 s each on 16 vCPUs (Intel Xeon).", "LAK ground state, with core levels and field gradients, in VASP (181 atoms): 1,072 s on 16 vCPUs (AMD EPYC).", "HSE06 ground state, with core levels and field gradients, in VASP (181 atoms): 3,518 s on 16 vCPUs (AMD EPYC)."]}